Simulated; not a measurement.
{"material": "amorphous SiO₂/largely crystalline HfO₂ with an oxide layer of Mo", "family": "dipole layers between amorphous silica and largely crystalline hafnia", "design": {"dopant": "Mo", "codopant": null, "share": 50}, "added_cations_1e14_per_cm2": {"Mo": 7.26}, "method": "Learned potentials made this structure. NEP89 quenched the two films, and PET-MAD relaxed them, and then, with every mass set to 25 u, melted the middle of the stack at 5000 K, held it at 3200 K for 4.5 ps, cooled it to 1400 K in 9 ps and then to 100 K, and relaxed it. r²SCAN at 500 eV (PAW, Γ point, dipole correction) then relaxed it for up to 12 steps, towards 0.12 eV/Å. Atoms tagged 0 stayed where the potentials put them, and those tagged 2 moved as one body. The undoped stacks' and crystalline oxides' values were calculated beforehand in the DFT code, with the same PAW files. A threshold shift is the vacuum step of a blank, which is the same stack with a layer of HfO₂, less this stack's.", "check_against_measurements": "This method missed its check: for six elements, differences between mean shifts were 0.32 V off, where 0.25 was allowed and predicting no change gives 0.44. That supports a large change's direction, and not its size. The other quantities are unchecked. No measured shift was compared for Mo.", "limits": "There is no silicon channel, gate metal or fixed charge, and the layer was put at the interface by hand. The potentials have no explicit long-range electrostatics. PET-MAD's energies favour large dipoles more than r²SCAN's do, so it probably exaggerates differences between layers. The slab's free faces can set its gap. The melt's height is fixed by an assumed volume for each oxide, which the added thickness mostly repeats.", "note": "This is one small glass. Its step scatters from glass to glass by 0.6 to 1.2 V, depending on the layer, so only the mean of many is a prediction. A state's shares are as the DFT code divides it among the atoms, and another division would give other shares.", "zero_of_the_shifts": "The blank only adds HfO₂ to HfO₂, which should shift nothing, yet its vacuum step lies 0.26 ± 0.05 V from that of the stack with no layer, for an unknown cause. So the zero of these shifts is unsure by about that much, and those from the blank were mostly more negative than the measured ones. This layer's mean shift is negative from the blank and positive from the stack with no layer, so the calculation doesn't show which way it moves a threshold.", "threshold_shift_of_all_cells_V": {"mean": -0.252, "standard_error": 0.083, "cells": 124, "mean_from_the_stack_with_no_layer": 0.008}, "r2SCAN": {"vacuum_step_hafnia_less_silica_eV": -0.803, "slab_gap_eV": 1.688, "highest_filled_state_shares": {"Si": 0.0, "O": 0.95, "Hf": 0.04, "Mo": 0.0}, "lowest_empty_state_shares": {"Si": 0.02, "O": 0.37, "Hf": 0.0, "Mo": 0.6}, "threshold_shift_V": -0.677, "largest_force_left_eV_per_angstrom": 0.103, "dopants": {"Mo": {"effective_coordination_number": 4.04, "oxygen_bond_angstrom": 1.79, "share_of_its_oxygens_on_Si": 0.2, "share_of_its_oxygens_on_Hf": 0.51}}, "Si_O_Si_bridges": 44, "oxygens_on_one_Si": 8, "O_O_bonds": 0}, "structure_from_the_learned_potentials": {"cell_angstrom": [10.5, 10.5, 31.0], "elements": "Si O Si O O O O O O Si O O Si O O O Si O O O Si O O O Si O O O O O Si O Si Si Si Si Si Si O O O O O Si Si O O O Si O O Si O Si Si O O Si O Si O O O O Si O O O O O Si O O Hf O O O O O O O O Hf Hf O Hf O O Hf O O O O O O O O O Hf Hf Hf Hf Hf Hf Hf O Hf O O O O O Hf Hf Hf Hf O O O Hf O O O Hf O O O Hf O O O O O Hf Hf O O O O Hf O Hf O O O O O O Mo O O Mo O O O O Mo Mo O O O Mo O O O O O O Mo O O Mo O O Mo O", "tags": "00101001100001000111111100000101000011100011011011010110011001000110111021122122111211212121211222121211122111121121221122221122221212211212122111111111111111111111111111111111", "positions_angstrom": [[4.132, 8.754, 5.994], [2.688, 8.373, 5.292], [3.003, 7.574, 13.33], [7.721, 10.191, 6.356], [7.672, 10.234, 11.562], [3.812, 10.216, 6.602], [1.936, 1.716, 6.113], [4.045, 2.637, 10.33], [5.403, 9.391, 10.524], [5.612, 3.394, 6.706], [0.353, 2.418, 8.202], [10.269, 0.332, 6.709], [8.254, 7.881, 8.53], [9.485, 2.919, 10.363], [8.756, 3.938, 7.965], [3.432, 5.638, 8.412], [9.342, 2.672, 8.796], [1.507, 2.116, 10.706], [2.156, 6.464, 12.492], [6.218, 1.255, 9.788], [3.83, 9.163, 10.823], [6.433, 3.576, 10.88], [7.509, 1.274, 13.724], [1.496, 6.072, 9.955], [0.407, 1.832, 6.664], [3.043, 1.366, 8.382], [9.001, 9.326, 8.512], [4.945, 4.82, 6.283], [0.233, 7.231, 5.614], [2.2, 8.348, 14.441], [9.237, 6.753, 6.052], [3.333, 7.982, 9.861], [8.638, 3.799, 6.338], [2.546, 6.866, 9.037], [3.883, 5.871, 6.858], [1.753, 7.31, 6.14], [1.022, 5.935, 11.485], [5.854, 1.503, 13.67], [3.047, 0.062, 10.61], [9.83, 2.774, 5.837], [2.514, 5.866, 5.962], [5.71, 3.415, 8.31], [10.08, 2.1, 12.684], [0.248, 2.867, 11.404], [7.04, 8.724, 6.136], [8.03, 3.652, 13.15], [5.642, 0.391, 21.096], [8.46, 1.379, 8.318], [5.576, 2.752, 9.789], [7.051, 9.294, 14.615], [4.424, 7.41, 6.882], [8.672, 6.9, 11.402], [5.634, 8.903, 5.332], [7.186, 4.419, 12.012], [8.806, 2.339, 13.673], [9.16, 6.843, 7.675], [8.917, 5.226, 5.625], [2.867, 1.554, 9.995], [8.06, 7.517, 10.054], [3.354, 1.25, 6.814], [6.888, 8.104, 7.658], [10.264, 6.943, 11.595], [7.098, 3.296, 6.041], [4.581, 2.198, 6.302], [8.854, 0.055, 7.468], [0.75, 1.971, 18.115], [5.427, 0.89, 12.247], [1.863, 7.658, 7.759], [8.246, 5.367, 11.306], [3.678, 8.649, 12.338], [6.228, 0.19, 11.002], [8.114, 7.74, 5.39], [9.102, 1.544, 25.653], [9.265, 10.238, 21.588], [8.062, 4.948, 22.043], [6.293, 1.541, 25.704], [9.103, 5.046, 25.651], [9.648, 7.876, 19.456], [1.363, 3.293, 23.892], [3.859, 8.542, 25.654], [2.444, 10.15, 20.131], [4.83, 8.272, 20.682], [4.238, 3.347, 18.329], [10.398, 10.291, 25.28], [5.978, 1.787, 18.74], [3.73, 6.74, 21.619], [3.854, 1.549, 25.649], [7.996, 0.141, 19.915], [7.731, 1.543, 24.181], [5.082, 5.297, 21.484], [3.894, 6.792, 23.695], [3.358, 2.15, 19.705], [9.109, 8.544, 25.654], [5.336, 3.031, 13.852], [9.639, 9.853, 13.799], [3.85, 5.046, 25.655], [6.292, 5.042, 25.705], [3.888, 3.3, 23.695], [9.428, 3.251, 21.61], [5.148, 6.793, 25.28], [8.991, 9.404, 18.241], [2.482, 5.044, 24.178], [3.773, 3.358, 21.503], [8.898, 7.042, 21.326], [6.693, 4.805, 20.398], [6.614, 3.293, 23.891], [10.4, 6.793, 25.276], [8.063, 3.11, 20.114], [9.004, 3.638, 17.682], [8.021, 1.569, 22.075], [10.477, 10.31, 19.546], [9.14, 3.292, 23.697], [1.279, 8.45, 16.258], [1.112, 8.58, 19.949], [7.73, 5.043, 24.18], [3.833, 10.174, 21.562], [9.142, 10.291, 23.696], [1.044, 5.044, 25.702], [2.457, 1.542, 14.231], [1.364, 1.387, 19.974], [1.043, 1.542, 25.708], [6.3, 8.544, 25.706], [6.617, 10.292, 23.888], [5.143, 3.293, 25.278], [7.919, 8.662, 22.063], [2.421, 10.232, 16.323], [6.618, 6.794, 23.894], [5.15, 10.291, 25.279], [1.367, 10.293, 23.892], [3.893, 10.29, 23.697], [9.947, 8.963, 16.588], [9.143, 6.794, 23.694], [2.784, 8.541, 22.142], [2.486, 8.544, 24.18], [2.479, 1.544, 24.181], [2.871, 1.522, 22.046], [10.321, 5.431, 21.056], [1.369, 6.795, 23.886], [0.865, 3.339, 20.548], [10.394, 3.292, 25.28], [4.207, 6.648, 14.008], [7.735, 8.543, 24.181], [1.05, 8.542, 25.703], [2.086, 6.802, 20.364], [9.321, 2.378, 15.178], [0.001, 1.399, 21.566], [4.831, 6.994, 18.076], [3.719, 2.306, 16.623], [5.525, 8.322, 18.853], [5.7, 2.93, 21.128], [0.876, 3.497, 16.043], [4.892, 4.922, 14.178], [7.19, 8.641, 18.126], [8.843, 0.908, 17.457], [5.793, 4.397, 18.677], [3.035, 4.4, 14.462], [1.996, 4.8, 15.927], [9.801, 2.327, 17.021], [7.321, 6.652, 20.148], [1.717, 8.178, 18.099], [3.125, 4.497, 19.736], [1.324, 5.101, 19.971], [8.052, 7.676, 12.669], [10.47, 8.597, 21.697], [1.167, 6.349, 15.791], [0.663, 4.386, 11.815], [6.064, 5.319, 12.78], [2.591, 4.99, 22.109], [6.788, 1.511, 20.249], [3.207, 4.814, 17.188], [5.091, 0.61, 14.821], [8.079, 9.444, 13.285], [4.674, 9.677, 18.29], [5.666, 5.051, 15.639], [3.387, 0.962, 15.502], [0.778, 5.219, 18.383]]}, "structure_after_r2SCAN": {"cell_angstrom": [10.5, 10.5, 31.0], "elements": "Si O Si O O O O O O Si O O Si O O O Si O O O Si O O O Si O O O O O Si O Si Si Si Si Si Si O O O O O Si Si O O O Si O O Si O Si Si O O Si O Si O O O O Si O O O O O Si O O Hf O O O O O O O O Hf Hf O Hf O O Hf O O O O O O O O O Hf Hf Hf Hf Hf Hf Hf O Hf O O O O O Hf Hf Hf Hf O O O Hf O O O Hf O O O Hf O O O O O Hf Hf O O O O Hf O Hf O O O O O O Mo O O Mo O O O O Mo Mo O O O Mo O O O O O O Mo O O Mo O O Mo O", "tags": "00101001100001000111111100000101000011100011011011010110011001000110111021122122111211212121211222121211122111121121221122221122221212211212122111111111111111111111111111111111", "positions_angstrom": [[4.132, 8.754, 5.994], [2.688, 8.373, 5.292], [2.928, 7.538, 13.382], [7.721, 10.191, 6.356], [7.657, 10.249, 11.581], [3.812, 10.216, 6.602], [1.936, 1.716, 6.113], [4.028, 2.644, 10.318], [5.389, 9.331, 10.662], [5.612, 3.394, 6.706], [0.353, 2.418, 8.202], [10.269, 0.332, 6.709], [8.254, 7.881, 8.53], [9.478, 2.886, 10.365], [8.756, 3.938, 7.965], [3.432, 5.638, 8.412], [9.342, 2.672, 8.796], [1.488, 2.07, 10.717], [2.096, 6.41, 12.548], [6.129, 1.172, 9.763], [3.796, 9.138, 10.866], [6.471, 3.445, 10.884], [7.493, 1.271, 13.774], [1.498, 6.088, 9.975], [0.407, 1.832, 6.664], [3.043, 1.366, 8.382], [9.001, 9.326, 8.512], [4.945, 4.82, 6.283], [0.233, 7.231, 5.614], [2.132, 8.254, 14.538], [9.237, 6.753, 6.052], [3.334, 7.983, 9.856], [8.638, 3.799, 6.338], [2.546, 6.866, 9.037], [3.883, 5.871, 6.858], [1.753, 7.31, 6.14], [0.999, 5.9, 11.494], [5.835, 1.502, 13.72], [3.07, 0.059, 10.605], [9.83, 2.774, 5.837], [2.514, 5.866, 5.962], [5.71, 3.415, 8.31], [10.051, 2.079, 12.707], [0.23, 2.826, 11.416], [7.04, 8.724, 6.136], [8.015, 3.652, 13.171], [5.552, 0.437, 21.265], [8.46, 1.379, 8.318], [5.563, 2.704, 9.773], [7.019, 9.263, 14.597], [4.424, 7.41, 6.882], [8.627, 6.856, 11.395], [5.634, 8.903, 5.332], [7.149, 4.362, 12.006], [8.788, 2.337, 13.718], [9.16, 6.843, 7.675], [8.917, 5.226, 5.625], [2.86, 1.546, 9.996], [8.059, 7.512, 10.049], [3.354, 1.25, 6.814], [6.888, 8.104, 7.658], [10.214, 6.871, 11.603], [7.098, 3.296, 6.041], [4.581, 2.198, 6.302], [8.854, 0.055, 7.468], [0.65, 2.02, 18.25], [5.422, 0.923, 12.275], [1.863, 7.658, 7.759], [8.163, 5.337, 11.268], [3.528, 8.645, 12.37], [6.194, 0.174, 11.04], [8.114, 7.74, 5.39], [9.01, 1.621, 25.835], [9.174, 10.292, 21.769], [7.98, 5.019, 22.211], [6.201, 1.619, 25.885], [9.011, 5.124, 25.832], [9.566, 7.936, 19.621], [1.271, 3.37, 24.073], [3.766, 8.62, 25.836], [2.33, 10.226, 20.324], [4.723, 8.353, 20.835], [4.217, 3.305, 18.526], [10.305, 10.368, 25.461], [5.924, 1.827, 18.92], [3.64, 6.83, 21.797], [3.761, 1.626, 25.831], [7.924, 0.214, 20.085], [7.639, 1.621, 24.362], [4.975, 5.371, 21.631], [3.802, 6.869, 23.876], [3.252, 2.186, 19.906], [9.017, 8.622, 25.835], [5.325, 3.022, 13.944], [9.62, 9.779, 13.825], [3.758, 5.124, 25.836], [6.2, 5.119, 25.886], [3.796, 3.377, 23.876], [9.332, 3.33, 21.782], [5.055, 6.87, 25.462], [8.936, 9.444, 18.373], [2.39, 5.121, 24.36], [3.686, 3.428, 21.693], [8.817, 7.101, 21.486], [6.599, 4.876, 20.567], [6.521, 3.371, 24.072], [10.308, 6.87, 25.457], [7.987, 3.181, 20.277], [8.905, 3.66, 17.712], [7.908, 1.647, 22.248], [10.384, 10.369, 19.684], [9.047, 3.369, 23.878], [1.215, 8.444, 16.382], [1.043, 8.638, 20.111], [7.638, 5.121, 24.361], [3.73, 10.267, 21.747], [9.05, 10.369, 23.878], [0.952, 5.121, 25.883], [2.476, 1.661, 14.41], [1.24, 1.448, 20.133], [0.951, 1.619, 25.889], [6.208, 8.622, 25.887], [6.525, 10.369, 24.07], [5.051, 3.371, 25.459], [7.832, 8.728, 22.229], [2.389, 10.208, 16.35], [6.526, 6.872, 24.075], [5.058, 10.369, 25.46], [1.274, 10.371, 24.073], [3.801, 10.367, 23.879], [9.886, 8.967, 16.713], [9.051, 6.872, 23.875], [2.69, 8.62, 22.316], [2.394, 8.622, 24.362], [2.387, 1.621, 24.362], [2.781, 1.594, 22.242], [10.26, 5.529, 21.221], [1.277, 6.872, 24.068], [0.743, 3.398, 20.703], [10.301, 3.369, 25.462], [4.197, 6.646, 13.993], [7.643, 8.621, 24.363], [0.958, 8.619, 25.885], [2.038, 6.871, 20.496], [9.318, 2.375, 15.221], [-0.106, 1.456, 21.738], [4.763, 7.084, 18.229], [3.785, 2.214, 16.82], [5.426, 8.421, 19.014], [5.597, 2.998, 21.288], [0.864, 3.491, 16.169], [4.896, 4.933, 14.209], [7.098, 8.755, 18.307], [8.784, 0.935, 17.543], [5.702, 4.449, 18.853], [3.063, 4.417, 14.619], [2.008, 4.78, 16.086], [9.741, 2.353, 17.098], [7.24, 6.714, 20.31], [1.632, 8.267, 18.235], [3.031, 4.515, 19.893], [1.27, 5.149, 20.141], [8.007, 7.643, 12.657], [10.389, 8.666, 21.854], [1.187, 6.329, 15.998], [0.66, 4.344, 11.799], [5.976, 5.239, 12.714], [2.499, 5.071, 22.275], [6.716, 1.565, 20.447], [3.203, 4.741, 17.355], [5.064, 0.583, 14.846], [8.06, 9.407, 13.282], [4.556, 9.758, 18.428], [5.765, 5.135, 15.607], [3.403, 0.954, 15.618], [0.733, 5.262, 18.548]]}, "run_times": ["melt and quench of 2 cells with the learned potential PET-MAD, 64 runs (176 atoms): 2,245 to 7,920 s each on 4 vCPUs (AMD EPYC, Intel Xeon).", "r²SCAN relaxation, 128 runs (176 atoms): 134 to 1,519 s each on 16 vCPUs (AMD EPYC, Intel Xeon).", "HSE06 single point, 4 runs (176 atoms): 613 to 1,022 s each on 16 vCPUs (AMD EPYC, Intel Xeon)."]}